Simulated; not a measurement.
{"formula": "Ca3Ag2Al4", "space_group": "C2/m", "property": "optical response and colour of a metal", "method": {"name": "r²SCAN", "program": "dft", "known_error": "In our tests on 21 metals, its reflectance near 633 nm missed the measured one by 4 percentage points in the median, but by 19 to 28 in copper, TiN and AuAl₂, and in an earlier test by 38 in VN."}, "notes": ["The spectrum is that of independent particles, without local fields or spin–orbit coupling. The free electrons' damping isn't calculated, but taken as 0.1 eV. The transitions between bands are smeared by 0.1 eV, and their lifetimes, which would smooth peaks and dips, are left out.", "A reflectance is a flat surface's at normal incidence, and the colour is that of its mirror reflection in daylight. They and ε are means over polarisations. The film is free-standing and has that mean ε, and the sunlight is AM1.5G. The sphere is far smaller than the wavelength, and a value for a range is a mean over photon energy.", "r²SCAN puts the filled d bands of Ag too high, so any transitions from them begin too low, in a true metal by some tenths of an eV.", "The lowest plasmon is taken as the first energy at which ε₁ rises through zero with an ε₂ under 2, or under 5 if that zero is sharp. The strongest peak of energy loss can lie far higher. Over 8 eV ε₁ often grazes zero, so the plasmon can be many eV wide, and another zero could have counted. Its energy hasn't been tested against measurement."], "structure": {"cell": {"a": 10.953, "b": 4.595, "c": 8.865, "beta": 113.8}, "sites": [["Ca", "2a", 0, 0, 0], ["Ca", "4i", 0.3163, 0, 0.3555], ["Ag", "4i", 0.412, 0, 0.7407], ["Al", "4i", 0.0126, 0, 0.3566], ["Al", "4i", 0.2568, 0, 0.9204]], "relaxed_in": "r²SCAN", "starting_structure": "a calculated one from the Alexandria database"}, "values": {"unscreened_plasma_energy_of_free_electrons_eV": 3.62, "least_unscreened_plasma_energy_over_polarisations_eV": 2.82, "polarisation_of_plasmon_and_onset": "in the direction in which the crystal conducts best", "lowest_plasmon_eV": 11.93, "interband_onset_eV": null, "reflectance_percent": {"450 nm": 55, "550 nm": 67, "633 nm": 69, "650 nm": 69}, "permittivity_at_633_nm": {"ε1": -14, "ε2": 21}, "interband_ε2": {"0.5 eV": 47, "0.75 eV": 30, "1 eV": 23, "1.25 eV": 28, "1.5 eV": 40, "2 eV": 19, "3 eV": 7.6, "5 eV": 4.4}, "plasmonic_quality_−ε1/ε2_at_633_nm": 0.66, "colour_CIELAB": {"L*": 85, "a*": -1, "b*": 10, "C*": 10}, "sunlight_absorbed_by_an_opaque_piece_percent": 38, "daylight_through_a_10_nm_film_percent": 28, "width_of_hyperbolic_range_eV": 0.0, "absorption_of_a_small_sphere_in_water_um2_per_um3": {"400 to 700 nm": 23, "700 to 1350 nm": 4.2}, "mean_interband_ε2_from_800_to_2500_nm": 32}, "ground_state": {"method": "r²SCAN", "program": "dft", "energy_above_hull_meV_per_atom": 42, "magnetic_order": "none"}, "notes_on_the_results": {"notes": ["The free electrons' plasma energy is 3.62 eV (4.3 along b, 3.6 at 9° from c and 2.8 nearly perpendicular to the bc plane). The plasmon is given for light polarised in the direction in which the crystal conducts best. That polarisation's ε₁ first rises through zero at 1.10 eV, but with an ε₂ of 22 that is too damped to count as a plasmon. The lowest zero that is sharp, or has little loss, is the plasmon at 11.93 eV.", "Up to 8 eV, the mean ε₂ of the transitions between bands has a local peak of 40 at 1.5 eV. For light polarised in the direction in which the crystal conducts best, the ε₂ of the transitions between bands is already over 1 at 0.3 eV, the lowest energy that is looked at, so no onset is given. A clear window, in which it stays under 1 just above the plasmon, is looked for only where the plasmon lies under 5 eV.", "At 633 nm, depending on the polarisation, the reflectance runs from 67 to 73%, a contrast of 6 points.", "The absorption of a small sphere of it in water has no strong, clear peak between 0.5 and 5 eV, but rises to 121 μm² per μm³ by 5 eV. The sphere's plasmon needs ε₁ near −3.5 and a small ε₂.", "From 0.49 eV to 1.14 eV, ε₁ is negative for one polarisation and positive for another, and that is the widest of several such stretches. But to count as hyperbolic it has to be larger in size than ε₂ in both, and no such range is 0.05 eV wide. Within that stretch it comes nearest at 0.93 eV, where ε is −15 + 24i at 4° from c and 17 + 28i nearly perpendicular to the bc plane."]}, "run_times": {"this_property": ["r²SCAN single point with independent-particle optics (9 atoms, 288 k-points, 114 bands, k·p interpolation between the k-points): 2.2 min on 4 vCPUs (AMD EPYC)."]}}